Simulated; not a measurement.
{"formula": "Mg2Ag6Sn", "space_group": "C2/m", "property": "optical response and colour of a metal", "method": {"name": "r²SCAN", "program": "dft", "known_error": "In our tests on 21 metals, its reflectance near 633 nm missed the measured one by 4 percentage points in the median, but by 19 to 28 in copper, TiN and AuAl₂, and in an earlier test by 38 in VN."}, "notes": ["The spectrum is that of independent particles, without local fields or spin–orbit coupling. The free electrons' damping isn't calculated, but taken as 0.1 eV. The transitions between bands are smeared by 0.1 eV, and their lifetimes, which would smooth peaks and dips, are left out.", "A reflectance is a flat surface's at normal incidence, and the colour is that of its mirror reflection in daylight. They and ε are means over polarisations. The film is free-standing and has that mean ε, and the sunlight is AM1.5G. The sphere is far smaller than the wavelength, and a value for a range is a mean over photon energy.", "r²SCAN puts the filled d bands of Ag too high, so any transitions from them begin too low, in a true metal by some tenths of an eV.", "The lowest plasmon is taken as the first energy at which ε₁ rises through zero with an ε₂ under 2, or under 5 if that zero is sharp. The strongest peak of energy loss can lie far higher. Over 8 eV ε₁ often grazes zero, so the plasmon can be many eV wide, and another zero could have counted. Its energy hasn't been tested against measurement.", "The remaining notes are on the crystal's structure and ground state.", "r²SCAN puts grey tin, the reference for Sn, about 0.1 eV per atom too far below white tin, the metal (against the real difference in Mehl et al., arXiv:2010.07168). So a metal's formation energy can be about 0.1 eV too high for each Sn atom, as our fit to measured intermetallics also finds, with a wide scatter. That changes its energy above the hull only where elemental Sn is a competing phase."], "values": {"unscreened_plasma_energy_of_free_electrons_eV": 6.41, "least_unscreened_plasma_energy_over_polarisations_eV": 6.04, "polarisation_of_plasmon_and_onset": "in the direction in which the crystal conducts best", "lowest_plasmon_eV": 8.76, "interband_onset_eV": null, "reflectance_percent": {"450 nm": 69, "550 nm": 72, "633 nm": 71, "650 nm": 71}, "permittivity_at_633_nm": {"ε1": -15, "ε2": 20}, "interband_ε2": {"0.5 eV": 76, "0.75 eV": 58, "1 eV": 38, "1.25 eV": 32, "1.5 eV": 22, "2 eV": 19, "3 eV": 8.0, "5 eV": 3.0}, "plasmonic_quality_−ε1/ε2_at_633_nm": 0.78, "colour_CIELAB": {"L*": 88, "a*": -1, "b*": 2, "C*": 2}, "sunlight_absorbed_by_an_opaque_piece_percent": 25, "daylight_through_a_10_nm_film_percent": 23, "width_of_hyperbolic_range_eV": 0.0, "absorption_of_a_small_sphere_in_water_um2_per_um3": {"400 to 700 nm": 15, "700 to 1350 nm": 3.5}, "mean_interband_ε2_from_800_to_2500_nm": 43}, "structure": {"cell": {"a": 9.121, "b": 4.266, "c": 8.843, "beta": 107.62}, "sites": [["Mg", "4i", 0.3279, 0, 0.7626], ["Ag", "4i", 0.0008, 0, 0.3386], ["Ag", "4i", 0.3335, 0, 0.1181], ["Ag", "4i", 0.3347, 0, 0.4456], ["Sn", "2a", 0, 0, 0]], "relaxed_in": "r²SCAN", "starting_structure": "a calculated one from the Alexandria database"}, "ground_state": {"method": "r²SCAN", "program": "dft", "energy_above_hull_meV_per_atom": 18, "magnetic_order": "none"}, "notes_on_the_results": {"notes": ["The free electrons' plasma energy is 6.41 eV (6.8 at 19° from c, 6.3 along b and 6.0 at 37° from a). The plasmon is given for light polarised in the direction in which the crystal conducts best. With the transitions between bands, the lowest plasmon lies at 8.76 eV, where that polarisation's ε₁ rises through zero and ε₂, with the free electrons' part, is 1.5.", "For light polarised in the direction in which the crystal conducts best, the ε₂ of the transitions between bands is already over 1 at 0.3 eV, the lowest energy that is looked at, so no onset is given. A clear window, in which it stays under 1 just above the plasmon, is looked for only where the plasmon lies under 5 eV.", "At 633 nm, by axis, ε is −21 + 18i at 4° from a, −16 + 24i nearly perpendicular to the ab plane and −9.8 + 17i along b. Depending on the polarisation, the reflectance runs from 65 to 77%, a contrast of 12 points.", "The absorption of a small sphere of it in water has no strong, clear peak between 0.5 and 5 eV, but rises to 149 μm² per μm³ by 5 eV. The sphere's plasmon needs ε₁ near −3.5 and a small ε₂."]}, "run_times": {"this_property": ["r²SCAN single point with independent-particle optics (9 atoms, 384 k-points, 192-point k-mesh for the optics, 125 bands, k·p interpolation between the k-points): 2.4 min on 4 vCPUs (AMD EPYC)."]}}